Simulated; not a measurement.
{"material": "amorphous Ta₈₁Bi₁₉ oxide", "family": "optical oxide films and glasses", "design": {"base": "Ta", "second": "Bi", "second_percent": 19, "third": null, "third_percent": 0, "fourth": null, "fourth_percent": 0}, "nominal_atomic_percent": {"Bi": 5.74, "O": 69.79, "Ta": 24.47}, "method": "One cell of this glass, which learned potentials quenched from the melt and DFT then relaxed. One cell's values scatter about the glass's. Springs kept the hot anions from pairing. So fast a quench leaves more disorder than a real glass has, and the composition may really crystallise or unmix. VASP then calculated the cells in r²SCAN+rVV10 at one k-point, without spin. A cell counts as relaxed if no force is over 0.15 eV/Å. A learned potential proposes how the ions follow a strain or a field, and directions in which it slides are pinned. That can leave one cell's modulus a fifth too high. The moduli are Voigt's averages, an upper bound. Neighbours are counted within 1.32 times the cation's usual distance to its three nearest anions, and their means are over the cations. The mean bond length averages each kind of bond's median. The formation energy is from the elements' crystals and molecules, whose runs had their own cutoff and k-meshes, with no correction. The electrons' responses are plain r²SCAN's. The spectrum is of independent electrons on a finer mesh, with the empty bands raised by HSE06's shift. Tauc's line is fitted where α is 30,000 to 200,000 per cm, and no gap is given where it ends well below the cells' lowest transitions. The index is at 633 nm, from ε∞ in a finite field, with that spectrum's dispersion.", "check_against_measurements": {"summary": "Against measurements on dense films and bulk glasses of oxides and oxynitrides, this method's mean error, and its root-mean-square error in a change, were: density 1% low and 5% (45 cases); Young's modulus 18% low and 21% (29 cases); index 1% high and 3% (34 cases); dielectric constant κ 3% low and 37% (76 cases); Tauc gap 13% low and 23% (31 cases, and 1 with no value). Over amorphous materials of all sorts, they were 1% high and 2% for 50 bond lengths, and 1% high and 13% for 53 coordination numbers. No formation energy or thermal conductivity was compared.", "properties": {"density": {"bar": "met", "least_change_taken_as_resolved": "12%"}, "Young's modulus": {"bar": "missed, with an error in a change of 21% (23% among films), against a bar of 11% and 64% for predicting no change", "least_change_taken_as_resolved": "26%"}, "refractive index": {"bar": "missed, with an error in a change of 4.1% among films, against a bar of 3.5% and 19% for predicting no change", "least_change_taken_as_resolved": "7%"}, "dielectric constant κ": {"bar": "missed, with an error in a change of 37% (45% among films), against a bar of 15% and 90% for predicting no change", "least_change_taken_as_resolved": "57%"}, "Tauc gap": {"bar": "missed, with an error in a change of 23%, against a bar of 9% and 39% for predicting no change", "least_change_taken_as_resolved": "26%"}, "mean bond length": {"bar": "missed, with an error in a change of 2.7% among films, against a bar of 2% and 22% for predicting no change", "least_change_taken_as_resolved": "4%"}, "mean coordination number": {"bar": "missed, with an error in a change of 13% (15% among films), against a bar of 10% and 69% for predicting no change", "least_change_taken_as_resolved": "17%"}}}, "atoms_in_the_cell": {"Bi": 5, "O": 70, "Ta": 25}, "density_g_per_cm3": 7.881, "mean_coordination": 5.933, "mean_bond_length_angstrom": 2.043, "formation_energy_ev_per_atom": -2.833, "failures": ["It gave no elastic constants. They came out unstable, which this method's noise can cause."], "structure_from_the_learned_potential": {"cubic_cell_side_angstrom": 11.348, "positions_angstrom": {"Bi": [[9.856, 1.538, 2.709], [3.827, 7.697, 0.347], [7.375, 7.724, 5.827], [3.42, 4.584, 9.331], [4.627, 10.456, 5.973]], "O": [[5.163, 8.693, 10.198], [6.941, 10.118, 6.497], [6.837, 10.456, 9.254], [10.045, 3.855, 6.8], [2.654, 6.159, 4.863], [10.202, 5.35, 3.946], [5.923, 3.065, 2.067], [4.305, 1.547, 7.162], [5.739, 3.738, 8.588], [0.438, 1.67, 7.48], [6.701, 5.311, 0.603], [9.116, 0.868, 6.733], [10.082, 4.154, 9.599], [6.345, 1.613, 5.299], [2.145, 5.146, 11.111], [4.622, 3.757, 10.902], [9.428, 2.505, 0.72], [9.857, 7.259, 8.409], [5.241, 9.434, 1.212], [7.787, 1.28, 2.926], [0.622, 8.764, 9.166], [5.382, 8.637, 4.871], [2.555, 2.703, 1.146], [4.495, 1.112, 1.992], [2.021, 0.328, 3.422], [6.952, 2.896, 10.755], [4.464, 4.088, 6.488], [9.845, 5.474, 0.771], [8.853, 5.933, 6.383], [7.956, 9.301, 0.275], [2.106, 8.966, 0.384], [1.389, 6.374, 2.438], [10.113, 7.717, 2.311], [6.3, 7.441, 7.601], [6.946, 1.436, 7.957], [0.625, 2.644, 10.795], [1.277, 0.196, 0.596], [4.061, 5.286, 1.774], [0.778, 9.026, 3.813], [8.001, 5.32, 9.054], [2.339, 0.218, 6.139], [5.661, 10.88, 3.587], [7.66, 9.091, 2.876], [4.245, 9.381, 7.738], [10.571, 9.61, 0.241], [0.316, 4.166, 1.694], [3.975, 1.196, 10.814], [9.887, 10.715, 2.65], [3.277, 6.783, 7.441], [2.112, 3.226, 6.001], [0.044, 10.246, 6.403], [4.171, 2.225, 4.247], [6.012, 7.043, 2.625], [2.524, 2.491, 8.978], [0.541, 5.651, 8.424], [2.73, 9.273, 5.251], [3.614, 8.275, 2.858], [5.021, 4.804, 4.05], [1.609, 11.301, 9.523], [11.295, 0.948, 4.827], [7.622, 4.917, 3.562], [5.173, 6.053, 9.712], [6.42, 0.462, 0.273], [9.475, 2.796, 4.613], [7.233, 3.844, 6.11], [0.684, 7.822, 6.736], [9.226, 8.696, 6.171], [2.371, 3.686, 3.402], [9.423, 10.233, 8.46], [2.933, 7.476, 9.688]], "Ta": [[8.674, 4.475, 5.109], [10.808, 5.928, 2.334], [2.315, 4.678, 1.539], [6.053, 5.17, 2.418], [2.971, 1.805, 2.862], [10.443, 1.973, 6.231], [5.786, 8.95, 3.024], [2.3, 7.88, 4.035], [6.03, 1.394, 3.49], [1.11, 10.639, 4.934], [10.544, 3.738, 0.018], [2.079, 1.402, 10.686], [5.444, 2.172, 0.325], [9.763, 5.399, 8.161], [7.821, 11.107, 7.766], [0.9, 9.956, 10.812], [3.457, 4.42, 4.954], [5.871, 2.711, 6.986], [1.546, 7.194, 8.25], [4.672, 7.739, 8.473], [6.57, 4.692, 10.104], [9.296, 9.285, 1.711], [10.459, 8.933, 7.502], [2.368, 1.84, 7.166], [6.386, 10.048, 11.029]]}}, "structure_relaxed_by_dft": {"cubic_cell_side_angstrom": 11.212, "positions_angstrom": {"Bi": [[9.742, 1.388, 2.839], [3.942, 7.658, 0.457], [7.35, 8.03, 5.87], [3.538, 4.514, 8.768], [4.449, 10.403, 5.865]], "O": [[5.46, 8.598, 10.074], [6.726, 10.224, 6.42], [7.195, 10.339, 9.228], [10.067, 3.976, 6.656], [2.432, 5.869, 4.719], [10.12, 5.187, 3.75], [5.818, 2.981, 1.953], [4.371, 1.194, 6.998], [5.595, 3.865, 8.249], [0.64, 1.55, 7.418], [6.596, 5.254, 0.604], [9.193, 1.046, 6.746], [9.648, 3.861, 9.288], [6.113, 1.829, 5.022], [2.186, 5.589, 10.677], [4.585, 3.789, 10.614], [9.389, 2.112, 0.634], [9.673, 7.341, 8.348], [5.312, 9.34, 1.21], [7.645, 1.042, 2.877], [0.362, 8.563, 9.78], [5.318, 8.408, 4.878], [2.672, 2.751, 0.694], [4.38, 1.009, 1.731], [1.851, 0.114, 3.249], [6.881, 2.915, 10.444], [3.856, 3.487, 6.329], [9.494, 5.08, 0.694], [8.836, 6.004, 6.264], [8.1, 9.36, 0.604], [2.091, 8.842, 0.889], [1.365, 6.181, 2.201], [9.944, 7.469, 2.022], [6.137, 7.406, 7.458], [6.923, 1.403, 7.794], [0.606, 2.537, 10.336], [1.716, 0.445, 0.765], [3.999, 5.253, 1.673], [0.625, 8.626, 3.592], [7.857, 5.492, 8.971], [2.219, 0.164, 5.869], [5.466, 10.705, 3.511], [7.636, 8.937, 3.158], [4.105, 9.397, 7.672], [10.58, 10.027, 0.867], [0.379, 4.081, 1.236], [4.083, 1.129, 10.352], [9.99, 10.391, 3.421], [3.121, 6.637, 7.813], [1.55, 3.064, 5.554], [11.135, 9.898, 6.229], [3.799, 1.976, 3.965], [5.996, 6.917, 2.58], [2.654, 2.372, 8.597], [0.316, 5.614, 8.645], [2.469, 8.987, 5.117], [3.681, 8.082, 2.855], [4.807, 4.567, 3.992], [1.552, 10.983, 9.59], [11.169, 0.954, 4.76], [7.48, 4.827, 3.564], [5.013, 6.063, 9.609], [6.461, 0.531, 0.259], [9.389, 2.77, 4.556], [7.218, 3.794, 6.113], [0.923, 8.007, 7.375], [8.834, 9.247, 6.899], [2.187, 3.495, 2.96], [9.774, 10.562, 8.734], [2.959, 8.105, 9.773]], "Ta": [[8.621, 4.469, 5.076], [10.639, 5.681, 2.086], [2.32, 4.665, 1.098], [5.935, 5.057, 2.432], [2.699, 1.551, 2.405], [10.583, 2.102, 6.182], [5.709, 8.798, 3.079], [2.211, 7.617, 3.868], [5.843, 1.348, 3.26], [0.852, 10.34, 4.692], [10.262, 3.445, 11.007], [2.152, 1.429, 10.254], [5.349, 2.156, 0.135], [9.61, 5.427, 8.073], [8.033, 10.957, 7.649], [0.988, 9.919, 11.159], [3.104, 4.072, 4.598], [5.857, 2.554, 6.84], [1.499, 7.126, 8.865], [4.63, 7.826, 8.463], [6.454, 4.75, 9.987], [9.301, 9.194, 2.121], [10.488, 9.039, 7.899], [2.482, 1.836, 6.728], [6.57, 9.968, 10.962]]}}, "run_times": ["melt and quench on the learned potential PET-MAD-S 1.6 (with VASP's single points, to correct its pressure), 6 runs (99 to 100 atoms): 5,648 to 10,315 s each on 4 vCPUs (AMD EPYC).", "r²SCAN+rVV10 relaxation in VASP, 6 runs (99 to 100 atoms): 429 to 1,951 s each on 16 vCPUs (AMD EPYC, Intel Xeon).", "r²SCAN response to a field in VASP, 4 runs (99 to 100 atoms): 1,316 to 4,625 s each on 16 vCPUs (AMD EPYC, Intel Xeon).", "r²SCAN response to a field in VASP (again, by damped steps, as the Born charges had missed their sum rule), with no result: 6,259 s on 16 vCPUs (AMD EPYC).", "r²SCAN+rVV10 elastic constants in VASP, 5 runs (99 to 100 atoms): 866 to 1,405 s each on 16 vCPUs (AMD EPYC).", "HSE06 levels in VASP, 4 runs (99 to 100 atoms): 226 to 454 s each on 16 vCPUs (AMD EPYC, Intel Xeon).", "r²SCAN optical spectrum in VASP, 4 runs (99 to 100 atoms): 556 to 1,103 s each on 16 vCPUs (AMD EPYC, Intel Xeon).", "r²SCAN+rVV10 force constants in VASP, 3 runs (99 to 100 atoms): 647 to 1,038 s each on 16 vCPUs (AMD EPYC).", "r²SCAN response to a field in VASP (again, by damped steps, as the Born charges had missed their sum rule), 2 runs (99 atoms): 2,891 to 5,171 s each on 16 vCPUs (AMD EPYC).", "r²SCAN+rVV10 elastic constants in VASP, with no result: 845 s on 16 vCPUs (AMD EPYC)."]}